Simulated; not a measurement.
{"material": "amorphous Sb₁₅S₆₄.₆Te₂₀.₄", "family": "chalcogenide glasses", "design": {"Ge": 0, "As": 0, "Sb": 15, "Si": 0, "Ga": 0, "chalcogens": {"S": 76, "Te": 24}}, "nominal_atomic_percent": {"Sb": 15, "S": 64.6, "Te": 20.4}, "method": "Two learned potentials were used, both NEPs fitted to r²SCAN-D3. The second is the first, fitted further with 1,739 structures of Sb with S, Se or Te. The first cooled 16 melts of about 400 atoms from 1400 K at 0.5 K/ps in LAMMPS. The second cooled 16 melts of about 400 atoms from 1400 K at 0.5 K/ps in LAMMPS. The melts were cooled under 0.1 GPa, which was then released. The density and the number density are the first potential's, at 300 K, over the 16 of its glasses that stayed amorphous. The neighbours are the second's, at 300 K, over the 16 of its own that stayed amorphous, and its density is given apart, as that hasn't been compared with measurements. The mean coordination counts an atom's neighbours, which lie within 1.18 times the sum of the covalent radii. The neighbours are counted in the same way. The rest are means over small cells of about 80 atoms, which the second potential quenched faster, at its own density. r²SCAN-D3 in the DFT code relaxed the atoms without spin, with the volume held, and HSE06 was run on the result. A gap lies between a cell's highest filled and lowest empty levels at Γ. The gap without tail states leaves about four orbitals per hundred atoms out of each band. The formation energy is from the elements' crystals, with no correction. The quench is many orders of magnitude faster than any real melt's, and the glass has no hydrogen or pores, so a deposited film may be denser or lighter. This composition may crystallise or unmix when it is really melted. The potentials' structures are approximate, which can leave the gaps a little too narrow, and the second's haven't been compared with measurements. No glass with Sb and without Ge was compared with measurements. In such selenides the first potential has given Sb four Se at 2.72 Å, where measured Ge–Ga–Sb–Se glasses have three at 2.58 Å, so its network, and with it the density, may be an artefact.", "check_against_measurements": {"summary": "This method's density was compared with 44 bulk chalcogenide glasses. It was 5% low on average and 12% low at worst, and a change between any two was off by 4.4% (root mean square). Between like glasses of one series it did no better than keeping the volume of an atom constant. The error follows the composition, for a reason that is unchecked. Ge–As–Se glasses with at most 25% Ge and at least 60% Se were 6 to 10% too light and GeS₂ 12%, while selenides with 33 to 40% Ge were within 2%, glasses with Ga within about 3%, and tellurides 0 to 5% too light. The number density is the same quantity over the known mean mass, so it has the same errors. No deposited film was compared, and nor was any gap, formation energy or coordination number.", "properties": {"density": {"bar": "met", "least_change_taken_as_resolved": "13%"}, "number density": {"bar": "met", "least_change_taken_as_resolved": "13%"}}}, "density_g_per_cm3": {"mean": 3.802, "standard_error": 0.009}, "atoms_per_nm3": {"mean": 35.226, "standard_error": 0.082}, "mean_coordination": {"mean": 2.195, "standard_error": 0.003}, "formation_energy_ev_per_atom": {"mean": 0.004, "standard_error": 0.003}, "r2scan_gap_ev": null, "r2scan_gap_without_tail_states_ev": {"mean": 1.443, "standard_error": 0.027}, "hse06_gap_ev": null, "hse06_gap_without_tail_states_ev": {"mean": 1.909, "standard_error": 0.038}, "each_glass_density_g_per_cm3": [3.742, 3.834, 3.787, 3.785, 3.836, 3.834, 3.805, 3.849, 3.85, 3.826, 3.769, 3.815, 3.785, 3.803, 3.769, 3.742], "neighbours": {"Sb": {"Sb": {"number": 0.002, "distance_angstrom": 3.28}, "S": {"number": 3.053, "distance_angstrom": 2.517}, "Te": {"number": 0.046, "distance_angstrom": 2.962}}, "S": {"Sb": {"number": 0.709, "distance_angstrom": 2.517}, "S": {"number": 0.855, "distance_angstrom": 2.048}, "Te": {"number": 0.426, "distance_angstrom": 2.49}}, "Te": {"Sb": {"number": 0.034, "distance_angstrom": 2.962}, "S": {"number": 1.35, "distance_angstrom": 2.49}, "Te": {"number": 0.793, "distance_angstrom": 2.832}}}, "small_cells": {"asked": 6, "relaxed": 6, "with_hse06": 6, "whose_relaxation_ended_early": 0, "with_crystalline_order": 0}, "second_potentials_density_g_per_cm3": {"mean": 3.7, "standard_error": 0.006}, "notes_on_the_results": {"why_null": "Values of r2scan_gap_ev and hse06_gap_ev that aren't known to be sound are left out."}, "run_times": ["the first learned potential's quench at 0.5 K/ps in LAMMPS, 4 melts to a run, 4 runs (399 to 401 atoms): 6,055 to 7,322 s each on 4 vCPUs (AMD EPYC).", "the second learned potential's quench at 0.5 K/ps in LAMMPS, 16 melts to a run: 5,535 s on 16 vCPUs (AMD EPYC).", "the second learned potential's quench of small cells in LAMMPS, 6 cells to a run: 145 s on 8 vCPUs (AMD EPYC).", "r²SCAN-D3 relaxation of the atoms in the DFT code, 6 cells to a run: 1,549 s on 16 vCPUs (Intel Xeon).", "HSE06 single point, 6 cells to a run: 169 s on 16 vCPUs (Intel Xeon).", "r²SCAN-D3 single point, 6 cells to a run: 47 s on 16 vCPUs (Intel Xeon)."]}